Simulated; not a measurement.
{"formula": "Tl4CdI6", "space_group": "P4/mnc", "property": "relaxed structure and ground state", "method": {"name": "OFR2", "program": "VASP 6.6.1", "in_general": "The crystal is relaxed with density functional theory in VASP, a plane-wave PAW code, using OFR2, a meta-GGA functional that takes the density's Laplacian in place of the orbitals' kinetic energy, with spin. DFT starts from a learned potential's guess (PET-MAD or PET-OMat) where that lies near the starting structure, and from the starting structure too where the guess goes far. A few collinear magnetic orders are tried wherever a moment survives, and the relaxation keeps the starting symmetry unless such an order lowers it. All this is at 0 K, for perfectly ordered crystals, without zero-point energy, spin–orbit coupling, a Hubbard U or long-range dispersion forces. VASP gives the energies, forces and stresses, and our own optimiser moves the atoms and the cell, with the stress corrected for the finite cutoff. In our tests 14 of 17 magnets with up to four atoms gave a result, for 4 to 38 core-hours each, and most larger ones hadn't after three hours on 16 CPUs. Its stress missed its energy's slope by enough to move the volumes of elemental H, Mn and Fe by 4 to 5%, and its forces on Zr were noisy by up to 0.08 eV/Å. Two elements that it doesn't take here converged in it to energies that seem too low by over 0.1 eV per atom, and a compound could do the same.", "caveats": ["Spin–orbit coupling, which is left out, may narrow this gap. In our tests on 202 insulators with thallium, pooled over methods from PBE and r²SCAN to hybrids and G₀W₀, it took 0.15 eV off the gap in the median, and up to 1.0.", "In our tests this functional took one or more elements, which it isn't run on, to energies that seem too low by over 0.1 eV per atom. A compound could do the same."]}, "values": {"volume_Å3_per_atom": 36.13, "density_g_per_cm3": 7.07, "formation_energy_eV_per_atom": -0.677, "band_gap_eV": 2.14, "least_direct_gap_eV": 2.14, "magnetic_order": "none"}, "structure": {"cell": {"a": 9.07, "c": 9.662}, "sites": [["Tl", "8g", 0.1481, 0.6481, 0.25], ["Cd", "2a", 0, 0, 0], ["I", "4e", 0, 0, 0.2938], ["I", "8h", 0.1393, 0.3113, 0]], "relaxed_in": "OFR2", "starting_structure": "a measured one from the Crystallography Open Database", "before_relaxation": {"space_group": "P4/mnc", "cell": {"a": 9.229, "c": 9.605}, "sites": [["Tl", "8g", 0.1466, 0.6466, 0.25], ["Cd", "2a", 0, 0, 0], ["I", "4e", 0, 0, 0.289], ["I", "8h", 0.1411, 0.3157, 0]]}}, "measured": ["Measured at an unlisted temperature: a = 9.229 Å and c = 9.605 Å (Wang et al., Crystal Growth & Design, 2014; COD 4510234). The relaxed volume is 2.8% smaller. In the measured cell, the relaxed fractional coordinates put every atom within 0.05 Å of its measured place."], "notes_on_the_results": {"notes": ["Relaxed Tl₄CdI₆: space group P4/mnc, 22 atoms in the primitive cell, 36.13 Å³ per atom, 7.07 g/cm³", "Neighbours: Tl has 8 I at 3.43 to 3.89 Å and 1 Tl at 3.80 Å. Cd has 6 I (2 at 2.84 and 4 at 3.09 Å) [CdI₆ octahedron]. I1 has 1 Cd at 2.84 Å and 4 Tl at 3.49 Å. I2 has 1 Cd at 3.09 Å and 6 Tl (2 at 3.43, 2 at 3.57 and 2 at 3.89 Å).", "Formation energy: −0.677 eV per atom, from hcp Tl (space group P6_3/mmc), hcp Cd (space group P6_3/mmc) and solid I₂ (space group Cmce).", "Magnetism: no moments survive from a start with parallel spins.", "Band gap (OFR2): 2.14 eV, direct, at Γ. Spin–orbit coupling, which is left out, may narrow this gap. In our tests on 202 insulators with thallium, pooled over methods from PBE and r²SCAN to hybrids and G₀W₀, it took 0.15 eV off the gap in the median, and up to 1.0."]}, "run_times": {"this_calculation": ["VASP, OFR2 single point (22 atoms, 8 k-points, spin-polarised, light settings): 11 min on 4 vCPUs (AMD EPYC).", "The learned potential PET-OMat, finite-difference Hessian to precondition DFT's relaxation, 2 runs (22 atoms): 10 s each on 4 vCPUs.", "VASP, OFR2 relaxation, 2 runs (22 atoms): 9.7 min (36 k-points, 3 steps) and 13 min (8 k-points, 5 steps) on 16 vCPUs (AMD EPYC).", "VASP, OFR2 single point with band energies (22 atoms, 3×3×3 k-mesh, bands at 57 k-points): 15 min on 16 vCPUs (AMD EPYC).", "Together these used 11 vCPU-hours."]}}